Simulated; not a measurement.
{"formula": "Y5Ir2Sn", "space_group": "I4/mcm", "property": "electric field gradients and quadrupole couplings", "method": {"name": "r²SCAN", "program": "dft", "known_error": "These runs use the DFT code's usual PAW data, as the ground state did."}, "notes": ["The gradients are for atoms at rest. Vzz is the tensor's principal value of largest size. A coupling is the size of eQVzz/h, for the isotope's tabulated quadrupole moment Q (Stone, IAEA, INDC(NDS)-0833, 2021). A site's number counts its element's sites in the structure's order.", "Spin–orbit coupling is left out, which can move the gradients at and beside Ir and Sn. In our tests it moved some heavy elements' by next to nothing, and Bi's in Bi₂Se₃ by over half.", "The gradients are those of the magnetic state, whose order, uneven filling of the orbitals or slight distortion can give a site a gradient or an asymmetry that the structure's symmetry forbids. Where it makes a site's atoms differ, the largest is given. An NQR line leaves out the hyperfine field of that order, which would split it."], "caution": "Some of these results are doubtful; see the notes after them.", "values": {"sites": {"Y1": {"Vzz_1e21_V_per_m2": 6.99, "asymmetry": 0.0}, "Y2": {"Vzz_1e21_V_per_m2": -0.71, "asymmetry": 0.68}, "Ir": {"Vzz_1e21_V_per_m2": -13.4, "asymmetry": 0.37, "Vzz_axis": "at right angles to c (towards a neighbouring Ir)", "isotope": "191Ir", "quadrupole_coupling_size_MHz": 264, "highest_NQR_line_MHz": 135}, "Sn": {"Vzz_1e21_V_per_m2": -2.99, "asymmetry": 0.0}}}, "structure": {"cell": {"a": 7.731, "c": 13.682}, "sites": [["Y", "4c", 0, 0, 0], ["Y", "16l", 0.1596, 0.6596, 0.1337], ["Ir", "8h", 0.3609, 0.8609, 0], ["Sn", "4a", 0, 0, 0.25]], "relaxed_in": "r²SCAN", "starting_structure": "a calculated one from the Alexandria database"}, "ground_state": {"method": "r²SCAN", "program": "dft", "energy_above_hull_meV_per_atom": 27, "magnetic_order": "ferromagnetic", "kind_of_order_is_decided_in_this_method": false}, "notes_on_the_results": {"notes": ["The gradient at Ir is less sure than the known error says.", "At Y1, Y2 and Sn, a coarser mesh of k-points may change the gradient by up to a quarter, or by 0.04 × 10²¹ V/m² where it is small.", "The remaining notes are on the crystal's structure and ground state.", "The magnetic order is undecided, since the lowest states are too close to rank with confidence. DFT often gives a metal weak moments that the real one lacks, so this one's may not be real."]}, "run_times": {"this_property": ["r²SCAN single point with electric field gradients (16 atoms, 600 k-points, spin-polarised): 5.4 min on 16 vCPUs (Intel Xeon).", "r²SCAN single point with electric field gradients on a coarser k-mesh as a check (16 atoms, 245 k-points, spin-polarised): 4.7 min on 4 vCPUs (Intel Xeon).", "Together these used 1.7 vCPU-hours."]}}